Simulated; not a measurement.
{"formula": "K2AgAs", "space_group": "Cmcm", "property": "orbital make-up of the electronic states", "method": {"name": "r²SCAN+rVV10, with Löwdin's projections of the states", "program": "our DFT code", "known_error": "In our tests on 61 crystals, our DFT code and VASP agreed within 0.05 eV on a centre and 1 point on a share nine times in ten, but another choice of orbitals often changes a share by 10 to 60% of itself, and typically moves a centre by 0.1 eV, or by 0.3 for an early metal's d and 0.7 for a metal's p."}, "notes": ["Our DFT code projects the states on free atoms' orbitals, made orthogonal by Löwdin's method, and our own script averages over energy, so counts and shares are approximate.", "A shell's centre is the mean energy of the middle 80% of its filled states, over all its element's atoms, and its marks are the means around their 10% and 90% points. Its count includes its share of the bonds, so a formally empty shell has one too.", "Energies are from the valence-band top, and states are counted down to −12 eV, or −17 for K 3p, As 4s and As 4p. A shell may have gaps between its marks, so its centre is a mean and needn't be a level. Weight in a distant band can pull a mark far out, and the centre too.", "The shares of the highest filled and the lowest empty state are means over any states that are degenerate with them. Those within 0.3 eV can differ, since a flatter band nearby can outweigh that state.", "The remaining notes are on the crystal's structure and ground state.", "The gap in r²SCAN+rVV10 is typically 20 to 30% too narrow, by our tests."], "caution": "Some of these results are doubtful; see the notes after them.", "structure": {"cell": {"a": 9.894, "b": 7.873, "c": 5.949}, "sites": [["K", "8g", 0.1713, 0.3577, 0.25], ["Ag", "4a", 0, 0, 0], ["As", "4c", 0, 0.7391, 0.25]], "relaxed_in": "r²SCAN+rVV10", "starting_structure": "a measured one from the Crystallography Open Database"}, "values": {"filled_shells": {"K 3p": {"electrons_per_atom": 6.0, "centre_eV": -14.53, "lower_mark_eV": -14.7, "upper_mark_eV": -14.3}, "Ag 4d": {"electrons_per_atom": 9.8, "centre_eV": -4.01, "lower_mark_eV": -4.6, "upper_mark_eV": -3.3}, "As 4s": {"electrons_per_atom": 1.8, "centre_eV": -9.58, "lower_mark_eV": -9.9, "upper_mark_eV": -6.8}, "As 4p": {"electrons_per_atom": 4.6, "centre_eV": -1.02, "lower_mark_eV": -3.5, "upper_mark_eV": -0.2}}, "shares_within_0.3_eV_of_the_valence_band_top_percent": {"As 4p": 81, "Ag 4d": 8, "the rest": 11}, "shares_within_0.3_eV_of_the_conduction_band_bottom_percent": {"As 4p": 8, "As 4s": 2, "Ag 4d": 1, "the rest": 89}, "shares_of_the_highest_filled_state_percent": {"As 4p": 85, "Ag 4d": 8, "the rest": 7}, "shares_of_the_lowest_empty_state_percent": {"As 4p": 1, "the rest": 99}}, "ground_state": {"method": "r²SCAN+rVV10", "program": "our DFT code", "energy_above_hull_meV_per_atom": 0, "magnetic_order": "none"}, "notes_on_the_results": {"notes": ["The highest energy at which K 3p holds most of the states is −14.29 eV, and the next band begins 4.20 eV above that.", "The rest of the states lies in shells that aren't named, such as most elements' outer s, or in no orbital, as between the atoms. At the conduction-band bottom it is so large that the named shells are a poor description. Most metals' empty p shells aren't projected on, so their neighbours' counts and shares take in part of that weight.", "The remaining notes are on the crystal's structure and ground state.", "The crystal's relaxation began in space group C222_1 with 8 atoms in the primitive cell, and ended within 0.03 Å of the higher symmetry of space group Cmcm."]}, "run_times": {"this_property": ["Our DFT code, r²SCAN+rVV10 single point with density of states (8 atoms, 80 k-points, 810-point k-mesh for the density of states): 17 s on 16 vCPUs (AMD EPYC)."]}}